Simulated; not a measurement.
{"formula": "RbK(BF4)2", "space_group": "R-3m", "property": "orbital make-up of the electronic states", "method": {"name": "r²SCAN, with Löwdin's projections of the states", "program": "our DFT code", "known_error": "In our tests on 61 crystals, our DFT code and VASP agreed within 0.05 eV on a centre and 1 point on a share nine times in ten, but another choice of orbitals often changes a share by 10 to 60% of itself, and typically moves a centre by 0.1 eV, or by 0.3 for an early metal's d and 0.7 for a metal's p."}, "notes": ["Our DFT code projects the states on free atoms' orbitals, made orthogonal by Löwdin's method, and our own script averages over energy, so counts and shares are approximate.", "A shell's centre is the mean energy of the middle 80% of its filled states, over all its element's atoms, and its marks are the means around their 10% and 90% points. Its count includes its share of the bonds, so a formally empty shell has one too.", "What a shell has below the lowest energy that is counted, as in the 2s bands of N, O and F, is left out, so its count can be short.", "Energies are from the valence-band top, and states are counted down to −12 eV, or −17 for Rb 4p and K 3p. A shell may have gaps between its marks, so its centre is a mean and needn't be a level. Weight in a distant band can pull a mark far out, and the centre too.", "The shares of the highest filled and the lowest empty state are means over any states that are degenerate with them. Those within 0.3 eV can differ, since a flatter band nearby can outweigh that state.", "These states are calculated without spin–orbit coupling, which would split Rb 4p.", "The remaining notes are on the crystal's structure and ground state.", "The gap of a halide in r²SCAN is typically 25 to 35% too narrow, by our tests."], "caution": "Some of these results are doubtful; see the notes after them.", "values": {"filled_shells": {"Rb 4p": {"electrons_per_atom": 6.0, "centre_eV": -6.09, "lower_mark_eV": -6.1, "upper_mark_eV": -5.8}, "K 3p": {"electrons_per_atom": 6.0, "centre_eV": -8.56, "lower_mark_eV": -8.6, "upper_mark_eV": -8.5}, "B 2p": {"electrons_per_atom": 0.8, "centre_eV": -3.91, "lower_mark_eV": -4.1, "upper_mark_eV": -3.5}, "F 2p": {"electrons_per_atom": 5.6, "centre_eV": -1.71, "lower_mark_eV": -4.5, "upper_mark_eV": -0.2}}, "shares_within_0.3_eV_of_the_valence_band_top_percent": {"F 2p": 100}, "shares_within_0.3_eV_of_the_conduction_band_bottom_percent": {"F 2p": 1, "B 2p": 1, "the rest": 99}, "shares_of_the_highest_filled_state_percent": {"F 2p": 100}, "shares_of_the_lowest_empty_state_percent": {"the rest": 100}}, "structure": {"cell": {"a": 5.346, "c": 21.01}, "sites": [["Rb", "3a", 0, 0, 0], ["K", "3b", 0, 0, 0.5], ["B", "6c", 0, 0, 0.2391], ["F", "6c", 0, 0, 0.1724], ["F", "18h", 0.1425, 0.8575, 0.2617]], "relaxed_in": "r²SCAN", "starting_structure": "a calculated one, made by putting other elements into a structure from the Materials Project or the Crystallography Open Database and relaxing it with the learned potential PET-OMat"}, "ground_state": {"method": "r²SCAN", "program": "our DFT code", "energy_above_hull_meV_per_atom": 8, "magnetic_order": "none"}, "notes_on_the_results": {"notes": ["The highest energy at which Rb 4p holds most of the states is −6.01 eV, and the next band begins 0.35 eV above that. The highest energy at which K 3p holds most of the states is −8.51 eV, and the next band begins 2.30 eV above that.", "The rest of the states lies in shells that aren't named, such as most elements' outer s, or in no orbital, as between the atoms. At the conduction-band bottom it is so large that the named shells are a poor description. Most metals' empty p shells aren't projected on, so their neighbours' counts and shares take in part of that weight.", "The remaining notes are on the crystal's structure and ground state.", "The crystal's relaxation began in space group R-3 with 12 atoms in the primitive cell, and ended within 0.03 Å of the higher symmetry of space group R-3m."]}, "run_times": {"this_property": ["Our DFT code, r²SCAN single point with density of states (12 atoms, 6×6×6 k-mesh, 12×12×12 k-mesh for the density of states): 23 s on 16 vCPUs (Intel Xeon)."]}}